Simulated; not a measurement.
{"material": "amorphous Ti₀.₉Mg₀.₁O₁.₉ on InP", "family": "amorphous insulators on silicon, germanium and other cubic channels", "design": {"channel": "InP", "host": "Ti", "guest": "Mg", "share": 0.1, "nitrogen": 0}, "what": "one cell of amorphous Ti₀.₉Mg₀.₁O₁.₉", "formula": "Mg4Ti33O70", "method": "Quenched from the melt with the learned potential PET-MAD, which also gave the vibrations, and relaxed with its cell in r²SCAN (our DFT code). The gap with vibrations is from one snapshot, so its difference from the gap at rest is noisy. A gap is at Γ. It passes over one filled level for every 20 anions, and up to as many empty ones that are spread over fewer than ten atoms. The number of empty levels that are passed over is 0 in r²SCAN, 0 in HSE06, and in dielectric-dependent PBE0 0 at rest and 2 in the snapshot. So those four gaps may not all end on the same level. With no empty level passed over in each, and the same filled ones, the gaps would be 3.49, 4.70, 5.40 and 5.05 eV. Our DFT code is version 0.2.0, and VASP is version 6.6.1, in our patched build r10. PET-MAD gives forces in two ways, as the gradient of its energy and by a quicker direct prediction, which needn't agree with it. This cell was quenched with the gradient, and the glasses in the method's own check against measurements with the direct forces. The optical permittivity is from r²SCAN in VASP.", "check_against_measurements": {"summary": "This method failed its check, against internal photoemission from one group on 12 channels and photoemission from seven groups on silicon. Between channels, a change in the insulator's conduction edge over the channel's valence edge was 0.68 eV off (root mean square), where 0.5 was allowed and predicting no change gives 0.70. A change of insulator was 0.69 eV off for electrons, against 0.64, and 0.87 for holes, against 0.92. Without silica, both were about twice as far off as predicting no change. Against internal photoemission, the conduction edges of insulators other than silica lay 0.5 eV too low on silicon, on average, and 0.5 eV too high on germanium. Barriers for holes were 0.7 eV too high on average, and Al₂O₃'s and HfO₂'s on silicon 0.9 to 2.3 eV too high. Nine of the alloy channels weren't compared, SiGe among them. The channel's gap, which the barrier for electrons subtracts, is unchecked, as are the density, the permittivity and the bonds.", "properties": {}}, "caveats": ["By our own rule, a cell is partly crystallised if its cations' strongest Bragg peak is over half a perfect crystal's. Glassy ones have 0.15 to 0.4 of it, and some lie between.", "The hybrid's gaps of these glasses can miss those of real films by about 2 eV either way. Silica's is 9.9 eV against a measured 8.9 (Afanas'ev and Stesmans, 2000)."], "quench_ps": 13.8, "partly_crystallised": false, "density_g_cm3": 3.079, "optical_permittivity_zz": 4.104, "gap_ev": {"r2scan": 3.491, "hse06": 4.696, "dielectric_dependent_pbe0": 5.402, "dielectric_dependent_pbe0_with_vibrations": 5.197}, "cations": {"Mg": {"anions_around": 5.0, "median_bond_angstrom": 2.07}, "Ti": {"anions_around": 4.818, "median_bond_angstrom": 1.861}}, "largest_force_left_ev_angstrom": 0.041, "structure_from_learned_potential": {"lattice_angstrom": [[11.487, 0.0, 0.0], [0.0, 11.487, 0.0], [0.0, 0.0, 11.487]], "sites_fractional": [["Ti", 0.3998, 0.2733, 0.8639], ["Ti", 0.1065, 0.6761, 0.5824], ["Mg", 0.825, 0.3686, 0.1062], ["O", 0.7188, 0.2163, 0.4032], ["O", 0.4829, 0.7328, 0.3312], ["Ti", 0.3387, 0.716, 0.749], ["O", 0.2498, 0.8798, 0.7275], ["Ti", 0.6389, 0.7603, 0.3462], ["O", 0.228, 0.8957, 0.0677], ["O", 0.1219, 0.4306, 0.3594], ["O", 0.6294, 0.5997, 0.662], ["Ti", 0.5672, 0.0564, 0.004], ["O", 0.6294, 0.3751, 0.7043], ["Ti", 0.0119, 0.4066, 0.5926], ["O", 0.5472, 0.9255, 0.9238], ["O", 0.3489, 0.7858, 0.893], ["O", 0.607, 0.8848, 0.2465], ["O", 0.016, 0.1758, 0.8425], ["O", 0.2209, 0.0566, 0.8993], ["Ti", 0.6403, 0.285, 0.565], ["O", 0.8063, 0.3161, 0.9339], ["Ti", 0.7737, 0.6568, 0.9652], ["O", 0.0942, 0.5117, 0.1476], ["O", 0.5312, 0.5059, 0.1235], ["O", 0.4429, 0.3101, 0.2064], ["Ti", 0.1789, 0.4158, 0.061], ["Ti", 0.776, 0.8912, 0.1511], ["Ti", 0.595, 0.7671, 0.6556], ["O", 0.5612, 0.1214, 0.2828], ["Mg", 0.3622, 0.6369, 0.4137], ["Ti", 0.0804, 0.8501, 0.1153], ["O", 0.0025, 0.5615, 0.5725], ["O", 0.9268, 0.3854, 0.7234], ["O", 0.4955, 0.2244, 0.5611], ["O", 0.9416, 0.3169, 0.4818], ["O", 0.9159, 0.8776, 0.0892], ["Ti", 0.7151, 0.1439, 0.2433], ["O", 0.8319, 0.5739, 0.0888], ["O", 0.6913, 0.0386, 0.1033], ["Ti", 0.393, 0.5841, 0.1353], ["Ti", 0.2298, 0.8976, 0.9108], ["O", 0.4474, 0.6044, 0.8107], ["O", 0.4742, 0.1912, 0.0291], ["O", 0.7897, 0.7695, 0.2596], ["Ti", 0.1902, 0.2919, 0.3304], ["Ti", 0.1214, 0.5832, 0.2902], ["O", 0.0188, 0.7894, 0.6596], ["Ti", 0.5399, 0.3499, 0.0916], ["O", 0.3021, 0.5761, 0.2631], ["O", 0.257, 0.2829, 0.9398], ["Ti", 0.9621, 0.8114, 0.8054], ["O", 0.4892, 0.535, 0.4789], ["O", 0.0485, 0.3574, 0.9757], ["O", 0.666, 0.5568, 0.9025], ["O", 0.8214, 0.4422, 0.2656], ["Ti", 0.2081, 0.9968, 0.333], ["Ti", 0.43, 0.1495, 0.2042], ["O", 0.2109, 0.3124, 0.173], ["O", 0.421, 0.0002, 0.5793], ["O", 0.966, 0.616, 0.3304], ["O", 0.319, 0.8919, 0.2983], ["O", 0.1103, 0.7266, 0.1916], ["O", 0.4409, 0.7577, 0.6322], ["Ti", 0.945, 0.3163, 0.8628], ["O", 0.7185, 0.4187, 0.4884], ["Ti", 0.8337, 0.604, 0.2537], ["Ti", 0.4477, 0.8567, 0.2094], ["O", 0.2491, 0.1485, 0.6525], ["O", 0.0754, 0.9584, 0.2455], ["O", 0.8723, 0.2349, 0.2345], ["O", 0.6215, 0.9429, 0.6745], ["O", 0.2989, 0.1252, 0.2907], ["Ti", 0.2941, 0.2914, 0.6052], ["O", 0.8335, 0.0235, 0.2592], ["Ti", 0.1294, 0.1726, 0.9518], ["Mg", 0.5199, 0.7571, 0.9423], ["O", 0.4501, 0.9978, 0.1244], ["Ti", 0.8263, 0.3318, 0.3799], ["O", 0.6458, 0.7728, 0.8082], ["Ti", 0.6338, 0.5593, 0.4988], ["O", 0.2968, 0.3015, 0.4487], ["O", 0.442, 0.737, 0.0993], ["O", 0.2143, 0.6384, 0.6932], ["O", 0.7058, 0.7834, 0.0328], ["Ti", 0.6877, 0.9388, 0.8199], ["O", 0.6843, 0.1653, 0.6533], ["O", 0.6748, 0.2824, 0.1407], ["Ti", 0.2695, 0.9949, 0.6183], ["O", 0.8447, 0.9168, 0.8083], ["O", 0.3774, 0.3557, 0.7337], ["O", 0.0832, 0.164, 0.3363], ["O", 0.4646, 0.1415, 0.7906], ["O", 0.6582, 0.7515, 0.5059], ["O", 0.6876, 0.6023, 0.3432], ["O", 0.0785, 0.8387, 0.918], ["Mg", 0.6791, 0.2571, 0.8271], ["O", 0.1887, 0.6673, 0.445], ["O", 0.305, 0.5129, 0.0276], ["Ti", 0.5275, 0.0903, 0.6548], ["O", 0.0461, 0.1268, 0.0838], ["O", 0.5295, 0.3653, 0.9119], ["O", 0.8914, 0.6834, 0.8623], ["Ti", 0.9823, 0.106, 0.2268], ["O", 0.6754, 0.0921, 0.8807], ["O", 0.1868, 0.9692, 0.4862], ["Ti", 0.5692, 0.5038, 0.792], ["O", 0.1578, 0.3672, 0.6285]]}, "structure_after_r2scan": {"lattice_angstrom": [[11.281, 0.128, 0.185], [0.128, 11.704, -0.329], [0.185, -0.329, 11.439]], "sites_fractional": [["Ti", 0.3945, 0.2752, 0.8666], ["Ti", 0.1006, 0.6781, 0.5835], ["Mg", 0.8381, 0.3481, 0.107], ["O", 0.7297, 0.2169, 0.4092], ["O", 0.487, 0.7393, 0.3265], ["Ti", 0.3448, 0.711, 0.7311], ["O", 0.256, 0.8749, 0.7231], ["Ti", 0.6466, 0.7622, 0.3348], ["O", 0.2417, 0.8889, 0.0633], ["O", 0.1274, 0.4395, 0.3616], ["O", 0.6475, 0.6121, 0.6406], ["Ti", 0.5698, 0.0563, 0.0152], ["O", 0.6277, 0.3821, 0.7036], ["Ti", 0.9911, 0.4179, 0.612], ["O", 0.5516, 0.9273, 0.9267], ["O", 0.3652, 0.7753, 0.8788], ["O", 0.6135, 0.8834, 0.2417], ["O", 0.012, 0.177, 0.8366], ["O", 0.2197, 0.0442, 0.8935], ["Ti", 0.6457, 0.2807, 0.5596], ["O", 0.7979, 0.3073, 0.9359], ["Ti", 0.7767, 0.6532, 0.9659], ["O", 0.088, 0.5098, 0.154], ["O", 0.5263, 0.4962, 0.1299], ["O", 0.4414, 0.3073, 0.229], ["Ti", 0.173, 0.4052, 0.0662], ["Ti", 0.7834, 0.8893, 0.1509], ["Ti", 0.6, 0.7852, 0.6382], ["O", 0.5652, 0.1198, 0.2952], ["Mg", 0.3654, 0.6494, 0.4083], ["Ti", 0.0927, 0.8451, 0.1156], ["O", 0.994, 0.5666, 0.582], ["O", 0.8973, 0.3983, 0.7389], ["O", 0.5029, 0.22, 0.5511], ["O", 0.9431, 0.3297, 0.4855], ["O", 0.9275, 0.8756, 0.0866], ["Ti", 0.7182, 0.1416, 0.2471], ["O", 0.8341, 0.5704, 0.0818], ["O", 0.7005, 0.0362, 0.1044], ["Ti", 0.3923, 0.5818, 0.1244], ["Ti", 0.2398, 0.8887, 0.9052], ["O", 0.4397, 0.5836, 0.7625], ["O", 0.4667, 0.1837, 0.0493], ["O", 0.7994, 0.7649, 0.2486], ["Ti", 0.1843, 0.2952, 0.338], ["Ti", 0.1246, 0.5866, 0.2936], ["O", 0.0158, 0.7966, 0.6652], ["Ti", 0.5353, 0.3392, 0.1051], ["O", 0.3052, 0.5835, 0.2581], ["O", 0.2428, 0.2735, 0.9423], ["Ti", 0.9619, 0.8108, 0.8148], ["O", 0.4886, 0.5448, 0.4682], ["O", 0.0248, 0.3523, 0.9953], ["O", 0.6441, 0.5878, 0.9006], ["O", 0.8418, 0.4396, 0.2622], ["Ti", 0.2084, 0.9996, 0.3423], ["Ti", 0.4313, 0.1491, 0.2197], ["O", 0.2077, 0.3103, 0.1779], ["O", 0.4162, 0.0038, 0.5763], ["O", 0.9676, 0.6251, 0.3381], ["O", 0.3179, 0.8918, 0.3011], ["O", 0.1174, 0.7241, 0.1877], ["O", 0.4466, 0.7589, 0.6134], ["Ti", 0.9385, 0.3165, 0.8655], ["O", 0.7144, 0.4198, 0.4795], ["Ti", 0.8457, 0.599, 0.2461], ["Ti", 0.4508, 0.854, 0.207], ["O", 0.2324, 0.1474, 0.6689], ["O", 0.0817, 0.9589, 0.2479], ["O", 0.8739, 0.229, 0.2327], ["O", 0.6251, 0.9522, 0.6664], ["O", 0.295, 0.1269, 0.3038], ["Ti", 0.2652, 0.2893, 0.625], ["O", 0.8369, 0.0216, 0.2626], ["Ti", 0.1239, 0.1612, 0.9455], ["Mg", 0.5366, 0.7601, 0.9395], ["O", 0.4545, 0.9958, 0.1351], ["Ti", 0.8335, 0.3355, 0.3775], ["O", 0.6446, 0.7845, 0.7895], ["Ti", 0.6364, 0.5616, 0.4784], ["O", 0.2762, 0.2983, 0.4691], ["O", 0.4488, 0.7325, 0.0933], ["O", 0.21, 0.641, 0.6871], ["O", 0.712, 0.7857, 0.0284], ["Ti", 0.6858, 0.9466, 0.8168], ["O", 0.6861, 0.172, 0.6558], ["O", 0.6755, 0.2763, 0.1502], ["Ti", 0.2642, 0.9962, 0.6263], ["O", 0.845, 0.9197, 0.8241], ["O", 0.3644, 0.3485, 0.739], ["O", 0.0761, 0.1707, 0.3377], ["O", 0.4619, 0.1451, 0.7848], ["O", 0.673, 0.7629, 0.4912], ["O", 0.6915, 0.6018, 0.3259], ["O", 0.0897, 0.8287, 0.9166], ["Mg", 0.6671, 0.2596, 0.8284], ["O", 0.1872, 0.6737, 0.4446], ["O", 0.3037, 0.4944, 0.0259], ["Ti", 0.5279, 0.0948, 0.6459], ["O", 0.0473, 0.1176, 0.0809], ["O", 0.526, 0.3439, 0.9265], ["O", 0.8941, 0.6811, 0.8587], ["Ti", 0.9859, 0.1001, 0.227], ["O", 0.6671, 0.0967, 0.8836], ["O", 0.18, 0.9749, 0.495], ["Ti", 0.5874, 0.5277, 0.7604], ["O", 0.1298, 0.3697, 0.6647]]}, "run_times": ["r²SCAN and HSE06 on the channel's crystal in our DFT code (8 atoms): 28 s on 16 vCPUs (AMD EPYC).", "melt and quench of the insulator on the channel with PET-MAD, 10 runs (245 atoms): 713 to 1,335 s each on 16 vCPUs (AMD EPYC, Intel Xeon).", "r²SCAN relaxation of the stack in our DFT code, 10 runs (245 atoms): 206 to 483 s each on 16 vCPUs (AMD EPYC, Intel Xeon).", "melt, quench and vibrations of the glass with PET-MAD, on its energy's gradient, 6 runs (107 atoms): 3,519 to 4,189 s each on 4 vCPUs (AMD EPYC).", "r²SCAN relaxation of the glass in our DFT code, 6 runs (107 atoms): 261 to 905 s each on 16 vCPUs (AMD EPYC, Intel Xeon).", "levels of the glass in our DFT code, once with HSE06 and twice with dielectric-dependent PBE0, 6 runs (107 atoms): 332 to 819 s each on 16 vCPUs (AMD EPYC, Intel Xeon)."]}